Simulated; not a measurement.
{"series": "Exchange of hydroxide, oxide or water for HF, to give Nb(V) with 5 × fluoride, at a net charge of q", "what_changes": "the net charge q, by protons", "about": "These values are gathered from the members' own records, and the series may have further members that aren't given here. A pair of members is compared in the methods that have both. The methods disagree on it if two put it in opposite orders, each by more than any stated margin, and it's otherwise too close to tell if one is within that margin. Signs are counted likewise. A percentage is null where the mean size is within the margin. Agreement between methods doesn't show that they're right.", "quantities": [{"quantity": "log₁₀ K of exchange, with 12 outer waters", "methods_and_checks": ["Single points in def2-TZVPD and SMD water, with any CCSD(T) in a local approximation (DLPNO) and near its basis limit, on B3LYP-D4's structures and vibrations of the lowest forms that a learned potential proposed, at 25 °C. Any CCSD(T) has ωB97M-V's outer waters. All methods share their arrangements, which scatter by about 6 kJ/mol a solute, so small differences between members may be chance. We found too few measured constants of this sort to check it. As a rough guide, this is the check of our binding constants. Against 553 binding constants that were measured, or follow from measured constants, ωB97M-V's values with 12 outer waters were 2.5 powers of ten off on average (50% of their mean size), with a mean error of +1.8.", "The local approximation can err more for a metal's oxo ions than for other species. On seven such reactions it was within 0.04 eV of canonical CCSD(T) for four, and off by 1.0, 2.2 and 2.3 powers of ten for the rest, the last being for HMnO₄'s pKa with no outer waters, which it puts at −2.0 against the canonical −4.3 (about 50% off)."], "members": [{"member": "q = 0", "note": "[NbF₄(OH)(H₂O)] + HF ⇌ [NbF₅(H₂O)₂]. Its record lists a doubt.", "ωB97M-V": 0.4, "PBE0-D3(BJ)": -2.6, "r²SCAN-D4": -0.9, "CCSD(T)": -0.2}, {"member": "q = −1", "note": "[NbOF₄(H₂O)]⁻ + HF ⇌ [NbF₅(OH)]⁻ + H₂O.", "ωB97M-V": -1.5, "PBE0-D3(BJ)": -1.6, "r²SCAN-D4": -0.8}]}, {"quantity": "log₁₀ K of exchange, with no outer waters", "methods_and_checks": ["Single points in def2-TZVPD and SMD water, with any CCSD(T) in a local approximation (DLPNO) and near its basis limit, on B3LYP-D4's structures and vibrations of the lowest forms that a learned potential proposed, at 25 °C. Each species' form was chosen by ωB97M-V, allowing for outer waters, and so needn't be its lowest without them, or in another method. We found too few measured constants of this sort to check it. As a rough guide, this is the check of our binding constants. Against 553 binding constants that were measured, or follow from measured constants, ωB97M-V's values with no outer waters were 9.3 powers of ten off on average (185% of their mean size), with a mean error of +9.3.", "The local approximation can err more for a metal's oxo ions than for other species. On seven such reactions it was within 0.04 eV of canonical CCSD(T) for four, and off by 1.0, 2.2 and 2.3 powers of ten for the rest, the last being for HMnO₄'s pKa with no outer waters, which it puts at −2.0 against the canonical −4.3 (about 50% off)."], "members": [{"member": "q = 0", "note": "[NbF₄(OH)(H₂O)] + HF ⇌ [NbF₅(H₂O)₂]. Its record lists a doubt.", "ωB97M-V": 1.8, "PBE0-D3(BJ)": 0.7, "r²SCAN-D4": 3.4, "LC-ωPBE-D3(BJ)": 0.9, "CCSD(T)": 1.2}, {"member": "q = −1", "note": "[NbOF₄(H₂O)]⁻ + HF ⇌ [NbF₅(OH)]⁻ + H₂O.", "ωB97M-V": 2.6, "PBE0-D3(BJ)": 2.7, "r²SCAN-D4": 4.3, "LC-ωPBE-D3(BJ)": 3.4}]}, {"quantity": "the product's shortest bond from the centre to that ligand, in Å", "methods_and_checks": ["B3LYP-D4 in C-PCM water, with no outer waters. Each species' form was chosen by ωB97M-V, allowing for outer waters, and so needn't be its lowest without them, or in another method."], "members": [{"member": "q = 0", "note": "In [NbF₅(H₂O)₂].", "B3LYP-D4": 1.904}, {"member": "q = −1", "note": "In [NbF₅(OH)]⁻.", "B3LYP-D4": 1.933}]}]}